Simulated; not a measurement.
{"title": "Ligand's substitution by a radical, on AlN(10-10), with one NH₂ on each top Al and one H on each top N: first AlEt₃ monomer binds at N–H and loses Et as C₂H₆; and in this step the radical NH₂ replaces the grafted group's Et, which leaves as a radical", "sort": "ligand's substitution by a radical", "process": "Steps of this sort occur in a plasma's half-cycle of atomic layer deposition. These molecules and this surface are one of many combinations that were calculated for comparison, and need not be a working process.", "equation": "N–AlEt₂* + NH₂ → N–AlEt(NH₂)* + Et", "notation": "A star marks what is bound to the surface. The atoms before a grafted atom count the surface's hydrogens that its ligands have taken, and it may be bonded to more. Et is ethyl.", "surface": "AlN(10-10), with one NH₂ on each top Al and one H on each top N, carrying the product of N–H* + AlEt₃ → N–AlEt₂* + C₂H₆. Its Al atom is bonded to one N and one NH₂ of the face's own", "molecules": ["AlEt₃, triethylaluminium", "NH₂, amino radical"], "series": [{"series": "on AlN(10-10), with one NH₂ on each top Al and one H on each top N: first AlL₃ binds at N–H and loses L as HL; and in this step the radical NH₂ replaces the grafted group's L, which leaves as a radical", "what_changes": "the ligand L", "here": "Et"}, {"series": "on AlN(10-10), with one NH₂ on each top Al and one H on each top N: first AlEt₃ monomer binds at N–H and loses Et as C₂H₆; and in this step the radical R replaces the grafted group's Et, which leaves as a radical", "what_changes": "the radical R", "here": "NH₂"}], "method": {"slab": "The slab was cut from the bulk crystal, with 4 bilayers and the same ending on its back. That and the lowest 2 bilayers are held. The best arrangements from annealing with the learned potential PET-MAD-S were at most 0.01 eV lower in DFT. The cell has r²SCAN+rVV10's own lattice constants. For this record DFT relaxed all but the 72 held atoms of the slab's 158 (Al₄₉C₄H₄₅N₆₀), in a periodic cell of 10.56 by 9.95 Å at 118° (0.93 nm²) that is 30 Å high.", "dft": "Plane-wave PAW DFT in our DFT code, with a cutoff of 510 eV (around which the plane waves fade out), the Γ point alone, Gaussian smearing of 0.01 eV and a dipole correction. Each gas is one molecule in a box, at the same cutoff. Structures were converged on r²SCAN+rVV10's own forces, to 0.03 eV/Å unless a doubt says otherwise, by our optimiser, in which a learned potential only chooses the next point. Each energy is then a single point with a search for lower electronic states, magnetic ones included. The values in HSE06-D3(BJ), rev-vdW-DF2, RPBE and ωB97M-V are such single points on r²SCAN+rVV10's structures, and not those methods' own minima or saddles. RPBE has no dispersion term, so can put a state that dispersion binds, as it does a large adsorbed molecule, far too high.", "search": "Paths were searched with the potential PET-MAD (PET-MAD-S 1.6, learned from r²SCAN without spin), with D3(BJ) added. From 2 choices of reacting atoms it relaxed 160 poses with the bonds half made, tried to climb from 14 of them to saddles, and drove the bonds from 52 other starts, and found 0 paths. A path, or another reaction altogether, may exist.", "zero_point_terms": "They are harmonic, from the vibrations of 18 atoms at and around the reacting bonds, with all the others held. Each is for r²SCAN+rVV10's own states, and needn't suit a method whose value is between others.", "warnings": "The optimiser's points go through the program's interface for dynamics, which can warn of a trajectory's energy whenever the search jumps to an unrelated structure. A real change of electronic state at a given structure shows against its single point, and is then listed as a doubt."}, "known_errors": ["This sort of step hasn't been checked against measurements. Where 17 of our saddles' energies from the gas were set against experiments, mostly for small molecules on silicon and metals, r²SCAN+rVV10 was off by 0.38 eV on average (70% of their mean size), and too low in 16. On the same structures the error was 0.30 eV (55%) in rev-vdW-DF2, 0.28 eV (51%) in RPBE.", "In 97 random steps of this kind, searched with one potential, a second search with twice the tries found a path more than 0.1 eV lower, or one with no barrier, in 16, where barriers averaged 0.9 eV. Three slower ones hadn't ended, and neither search can find a mechanism that wasn't among its routes.", "On our structures, mostly of non-metals, VASP's single points repeated 133 of r²SCAN+rVV10's barriers to 0.008 eV on average (1% of their mean size), and 159 reaction energies to 0.012 eV (1%). A finer k-mesh moved such values by under 0.01 eV on average (under 1%), and by 0.17 eV at most.", "Energies are electronic ones, extrapolated to no smearing, with no zero-point, thermal or entropy terms and no spin–orbit coupling. They hold for this slab and coverage, and the slab's size wasn't varied for this case."], "reacting_bonds": {"where_the_product's_search_began": "at the grafted Al", "bonds_to_form": ["Al144–N159"], "bonds_to_break": ["Al144–C146"]}, "outcome": "No path for this step was found, so the barrier is unknown. One search ended thus: “The search with the potential found no path.” The product is the lowest that a separate search with the potential found, relaxed by DFT.", "values": [{"quantity": "barrier", "definition": "No path was found.", "eV": null}, {"quantity": "reaction energy", "definition": "The energy of the products apart less that of the reactants apart. It's negative where the step releases energy.", "eV": {"r²SCAN+rVV10": -1.62, "HSE06-D3(BJ)": -1.55, "rev-vdW-DF2": -1.6, "RPBE": -1.71, "ωB97M-V": -1.51}, "agreement": "The slab's 4 methods with dispersion agree on the sign, and span 0.11 eV, or 7% of r²SCAN+rVV10's value. RPBE, without dispersion, has the same sign as r²SCAN+rVV10.", "zero_point_term_to_add_eV": {"r²SCAN+rVV10": 0.05}}], "states": {"about": "All of these are r²SCAN+rVV10's, unless a key names another method. An atom's number is its place in the cell, and a bonded neighbour is any atom within about 1.3 times the sum of the covalent radii, which at a saddle can be a mere contact. Stiff vibrations are the harmonic ones above 1300 cm⁻¹, of the atoms around the reacting bonds alone. Atoms' moments are Hirshfeld's. A slab's gap and edges are those of the whole thin slab at its k-points, surface states and underside included, so they aren't the material's own. Where a molecule has no bound empty level, its LUMO is a state of its box. The dipole is the whole cell's, and is positive where its positive end is on top.", "in_order": [{"state": "the surface before the step", "is": "a minimum", "lengths_Å": {"Al144–C146": 2.01}, "bonded_neighbours_Å": {"Al144": "N94 1.96, N103 1.96, C146 2.01, C153 2.02", "C146": "H150 1.10, H151 1.10, C145 1.54, Al144 2.01"}, "bader_charges_e": {"Al144": 2.42, "C146": -0.62}, "gap_eV": {"r²SCAN+rVV10": 4.19, "HSE06-D3(BJ)": 4.94}, "band_edges_from_the_vacuum_eV": {"r²SCAN+rVV10": {"highest_filled": -5.56, "lowest_empty": -1.38}, "HSE06-D3(BJ)": {"highest_filled": -6.2, "lowest_empty": -1.27}}, "dipole_e_Å": -0.15}, {"state": "the arriving gas", "is": "a molecule of NH₂", "stiff_vibrations_per_cm": [1533, 3361, 3453], "bonded_neighbours_Å": {"N159": "H160 1.03, H161 1.03"}, "bader_charges_e": {"N159": -0.67}, "moments_muB": {"molecule": 1.0, "N159": 0.9}, "homo_lumo_gap_eV": {"r²SCAN+rVV10": 3.94, "HSE06-D3(BJ)": 5.17}}, {"state": "the surface after the step", "is": "a minimum", "lengths_Å": {"Al144–N159": 1.84}, "bonded_neighbours_Å": {"Al144": "N159 1.84, N94 1.93, N103 1.94, C153 2.00", "N159": "H161 1.01, H160 1.02, Al144 1.84"}, "bader_charges_e": {"Al144": 2.47, "N159": -1.54}, "gap_eV": {"r²SCAN+rVV10": 4.13, "HSE06-D3(BJ)": 4.88}, "band_edges_from_the_vacuum_eV": {"r²SCAN+rVV10": {"highest_filled": -5.34, "lowest_empty": -1.21}, "HSE06-D3(BJ)": {"highest_filled": -5.97, "lowest_empty": -1.09}}, "dipole_e_Å": -0.06}, {"state": "the leaving gas", "is": "a molecule of C₂H₅", "bonded_neighbours_Å": {"C146": "H150 1.08, H151 1.08, C145 1.48"}, "bader_charges_e": {"C146": -0.07}, "moments_muB": {"molecule": 1.0, "C146": 0.74}, "homo_lumo_gap_eV": {"r²SCAN+rVV10": 3.42, "HSE06-D3(BJ)": 4.01}}]}, "structures": {"about": "Positions in Å of the reacting groups and the atoms that hold them, with the vacuum along +z. The slab is periodic in its plane, so two bonded atoms may be printed a cell apart. The minima and saddles are r²SCAN+rVV10's.", "the surface before the step": "N94 2.04 6.06 17.59; N103 0.93 8.25 19.28; Al144 1.84 6.53 19.48; C145 2.95 7.76 21.89; C146 3.41 6.94 20.67; H147 3.73 7.84 22.66; H148 2.68 8.78 21.61; H149 2.07 7.32 22.36; H150 4.32 7.40 20.25; H151 3.76 5.97 21.04; C153 0.62 5.46 20.69", "the surface after the step": "N94 2.04 6.06 17.57; N103 0.86 8.23 19.27; Al144 1.79 6.53 19.42; C153 0.68 5.45 20.69; N159 3.41 6.97 20.18; H160 4.25 6.41 20.03; H161 3.40 7.20 21.17"}, "run_times": ["search for the lowest product with the learned potential PET-MAD and D3(BJ), 2 runs (161 to 166 atoms): 471 to 977 s each on 16 vCPUs (AMD EPYC).", "first guesses at the step's saddles with the learned potential PET-MAD and D3(BJ) (166 atoms): 471 s on 16 vCPUs (Intel Xeon).", "relaxations with a learned potential, and not DFT (158 atoms): 84 s on one shared H100.", "checks of the proposed structures with the learned potential PET-MAD and D3(BJ) (166 atoms): 73 s on 8 vCPUs (AMD EPYC).", "r²SCAN+rVV10 relaxation in our DFT code, with the learned potential PET-MAD choosing the steps, 9 runs (144 to 158 atoms): 33 to 162 s each on 16 vCPUs (AMD EPYC, Intel Xeon).", "r²SCAN+rVV10 single point in our DFT code, with a search for lower electronic states, 9 runs (144 to 158 atoms): 32 to 147 s each on 16 vCPUs (AMD EPYC, Intel Xeon).", "r²SCAN+rVV10 relaxation of a molecule in our DFT code, with the learned potential PET-MAD choosing the steps, 3 runs (3 to 22 atoms): 33 to 107 s each on 8 vCPUs (AMD EPYC, Intel Xeon).", "r²SCAN+rVV10 single point of a molecule in our DFT code, with a search for lower electronic states, 3 runs (3 to 22 atoms): 23 to 46 s each on 8 vCPUs (AMD EPYC, AMD EPYC 9755).", "search for the step's paths with the learned potential PET-MAD and D3(BJ) (161 atoms): 17,335 s on 16 vCPUs (AMD EPYC).", "rev-vdW-DF2 single point of a molecule in our DFT code, with a search for lower electronic states, 2 runs (3 to 7 atoms): 13 to 20 s each on 8 vCPUs (AMD EPYC, AMD EPYC 9755).", "RPBE single point of a molecule in our DFT code, with a search for lower electronic states, 2 runs (3 to 7 atoms): 11 to 17 s each on 8 vCPUs (AMD EPYC, AMD EPYC 9755).", "HSE06-D3(BJ) single point of a molecule in our DFT code, with a search for lower electronic states, 2 runs (3 to 7 atoms): 11 to 18 s each on 8 vCPUs (AMD EPYC, AMD EPYC 9755).", "ωB97M-V single point of a molecule in our DFT code, with a search for lower electronic states, 2 runs (3 to 7 atoms): 66 to 111 s each on 8 vCPUs (AMD EPYC 9755, Intel Xeon).", "rev-vdW-DF2 single point in our DFT code, with a search for lower electronic states, 2 runs (154 to 158 atoms): 30 to 39 s each on 16 vCPUs (AMD EPYC).", "RPBE single point in our DFT code, with a search for lower electronic states, 2 runs (154 to 158 atoms): 20 to 22 s each on 16 vCPUs (AMD EPYC).", "HSE06-D3(BJ) single point in our DFT code, with a search for lower electronic states (158 atoms): 12 s on one H200.", "ωB97M-V single point in our DFT code, with a search for lower electronic states (158 atoms): 28 s on one H200.", "HSE06-D3(BJ) single point in our DFT code, with a search for lower electronic states (154 atoms): 16 s on one H100.", "ωB97M-V single point in our DFT code, with a search for lower electronic states (154 atoms): 26 s on one H100.", "r²SCAN+rVV10 force constants by finite differences in our DFT code, 2 runs (154 to 158 atoms): 385 to 714 s each on 16 vCPUs (AMD EPYC, Intel Xeon).", "r²SCAN+rVV10 force constants by finite differences in our DFT code, 2 runs (3 to 7 atoms): 62 to 318 s each on 8 vCPUs (AMD EPYC, AMD EPYC 9755).", "r²SCAN+rVV10 search for saddles and their ends in our DFT code, with the learned potential PET-MAD choosing the steps (161 atoms): 13,476 s on 16 vCPUs (Intel Xeon)."]}